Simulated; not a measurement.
{"material": "amorphous Co₈₇Nb₁₃", "nominal_atomic_percent": {"Co": 87.0, "Nb": 13.0}, "how_its_cells_were_made": "The learned potential PET-OMat-S 1.0 cooled 4 melts of about 100 atoms (starting temperature 1800 to 1900 K) at 14 to 44 K/ps, with its pressure corrected to DFT's, to 45% of their starting temperature, and then to 300 K in a few ps. VASP, in r²SCAN at one k-point, with collinear spin from a ferromagnetic start, then relaxed each glass's atoms and volume at 0 K. So fast a quench leaves more disorder than a real glass has, and the composition may really crystallise or unmix.", "cell": "Number 3 of 4. One cell's values scatter about the glass's.", "atoms_in_the_cell": {"Co": 87, "Nb": 13}, "structure": {"method": "A learned potential's quench, relaxed in r²SCAN by VASP.", "cubic_cell_side_angstrom": 10.575, "positions_angstrom": {"Co": [[9.7, 4.18, 2.26], [1.88, 3.75, 8.44], [5.84, 4.18, 2.76], [4.22, 7.61, 2.49], [2.21, 6.81, 1.32], [8.56, 7.62, 7.23], [10.47, 6.47, 2.26], [8.61, 9.56, 9.25], [6.33, 0.58, 1.93], [7.26, 5.48, 5.95], [6.21, 6.86, 8.07], [1.2, 5.96, 8.1], [3.62, 3.25, 2.51], [4.2, 3.18, 8.71], [0.37, 0.02, 9.15], [7.44, 9.38, 0.76], [10.02, 0.09, 4.83], [5.67, 4.58, 7.48], [0.37, 2.41, 9.76], [1.09, 3.97, 6.14], [1.24, 1.51, 5.15], [0.37, 0.36, 2.64], [1.72, 4.74, 2.02], [3.16, 2.92, 4.75], [4.3, 10.16, 3.3], [8.83, 3.3, 10.5], [2.83, 5.28, 10.07], [5.92, 9.46, 9.4], [1.76, 7.6, 9.84], [9.67, 2.35, 5.87], [5.33, 5.09, 9.77], [6.48, 7.81, 5.74], [3.43, 4.35, 6.57], [0.56, 5.64, 4.34], [2.46, 1.24, 8.98], [5.2, 1.89, 3.59], [7.11, 1.1, 10.39], [7.61, 2.56, 2.07], [5.73, 10.23, 5.57], [8.75, 5.93, 0.6], [3.94, 0.88, 1.3], [1.8, 7.43, 3.58], [10.0, 3.8, 8.02], [4.29, 5.26, 1.37], [6.53, 0.9, 8.09], [9.48, 2.05, 3.47], [6.33, 6.68, 1.43], [1.72, 10.3, 6.86], [3.54, 0.62, 5.24], [7.86, 5.3, 2.94], [0.58, 2.56, 1.55], [5.83, 6.36, 3.84], [3.69, 6.12, 8.1], [4.76, 1.07, 9.71], [9.78, 6.89, 9.18], [9.29, 4.38, 4.86], [8.67, 10.09, 2.71], [10.39, 8.67, 3.33], [8.21, 9.36, 5.24], [8.4, 7.68, 2.07], [5.04, 9.41, 1.0], [4.8, 8.53, 7.47], [7.09, 9.35, 7.37], [8.84, 1.67, 8.54], [0.56, 1.73, 7.5], [4.15, 0.12, 7.59], [1.8, 9.9, 4.29], [6.99, 4.48, 0.67], [7.5, 7.51, 9.93], [6.57, 3.03, 9.15], [9.96, 5.8, 6.62], [2.55, 8.2, 7.68], [3.18, 9.68, 9.68], [5.41, 2.73, 0.83], [2.15, 6.34, 6.0], [4.81, 6.31, 6.06], [5.33, 4.22, 5.02], [0.97, 3.38, 3.78], [1.5, 0.56, 0.52], [7.35, 0.83, 4.02], [2.8, 2.12, 6.92], [2.45, 1.31, 3.02], [7.83, 0.99, 6.21], [9.57, 10.25, 7.15], [7.77, 3.26, 6.97], [7.38, 3.16, 4.48], [0.29, 8.56, 8.23]], "Nb": [[8.0, 5.16, 8.68], [3.65, 8.41, 5.09], [3.37, 5.47, 3.93], [0.43, 8.23, 5.78], [2.77, 2.95, 0.27], [6.39, 8.83, 3.3], [9.4, 0.82, 0.63], [0.33, 4.97, 10.47], [5.37, 2.19, 6.33], [10.25, 8.55, 0.57], [8.71, 7.04, 4.5], [4.39, 7.43, 10.28], [2.39, 9.27, 1.82]]}}, "density": {"method": "The volume that VASP's r²SCAN gave after the learned potential's quench.", "known_error": "Against 31 measured amorphous metals it was 3% high on average, and its root-mean-square error in a change was 9%.", "g_per_cm3": 8.89}}